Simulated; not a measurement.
{"formula": "Ni2RhGe", "space_group": "P2_1", "property": "magnetic ground state among collinear orders", "method": {"name": "r²SCAN", "program": "dft", "known_error": "On metals of V to Ni other than oxides and halides in our tests, it told rightly whether a magnet has a net moment or is an antiferromagnet in 82 of 96, made strong magnets' net moments 14% too large on average, and gave moments to 13 of 22 that have no magnetic order. Its competing phases and elements may have used any of our builds. Put on one zero, their energies agreed within 0.13 meV per atom in nine of ten, but about one magnetic run in fifty ended in another state."}, "notes": ["The moments are spins alone, and a site's is that within a sphere whose radius is about 0.4 of its atom's shortest bond.", "A label such as Ni2 counts that element's sites, in the structure's order.", "Plain r²SCAN's moments in the antiferromagnetic metals that we tested were about right where the measured ones are large, but 1 to 2 μB too high where those are about 2 μB or less. Plain r²SCAN also gives moments, small or large, to many metals that have no magnetic order."], "caution": "Some of these results are doubtful; see the notes after them.", "values": {"magnetic_order": "antiferromagnetic", "kind_of_order_is_decided_in_this_method": true, "net_moment_μB_per_formula_unit": 0.0, "site_moments_μB": {"Ni2": [0.24, -0.24], "Ni1": [0.44, -0.44], "Rh": [0.14, -0.14]}, "list_of_orders": [{"order": "parallel spins", "energy_meV_per_magnetic_atom": 0}, {"order": "spins opposed in 1/4 of the Ni1–Ni2 pairs at 2.53 Å and none of the Ni2–Ni2 pairs at 3.83 Å (0.2 to 0.5 μB on only 3/4 of the Ni)", "energy_meV_per_magnetic_atom": 5.0}]}, "structure": {"cell": {"a": 4.282, "b": 5.35, "c": 4.291, "beta": 100.34}, "sites": [["Ni", "2a", 0.2112, 0, 0.2105], ["Ni", "2a", 0.2809, 0.7489, 0.7181], ["Rh", "2a", 0.2824, 0.2517, 0.715], ["Ge", "2a", 0.2221, 0.5004, 0.2201]], "relaxed_in": "r²SCAN", "starting_structure": "a calculated one from the Alexandria database"}, "ground_state": {"method": "r²SCAN", "program": "dft", "energy_above_hull_meV_per_atom": 71}, "notes_on_the_results": {"notes": ["By their coarse meshes of k-points, the list's energies can be several meV off.", "The crystal's structure is within 0.1 Å of space group C222_1.", "The crystal's relaxation began in space group I-4m2 with 4 atoms in the primitive cell, and didn't keep that symmetry.", "Spins are parallel out to 2.53 Å, and opposed in half of the Ni1–Ni2 pairs at 2.56 Å and in all of the Ni1–Ni1 pairs at 3.54 Å. The spins form (001) layers 2.1 Å apart, two up and two down. In the usual tetragonal axes of the undistorted crystal, they are (112) layers. DFT often gives a metal weak moments that the real one lacks, so this one's may not be real.", "This is the lowest state found from 21 collinear starts. The list's distances and energies, per Ni, are from rougher runs with fewer k-points, on one structure from earlier in the search, far from the final one. The order that ends lowest has 1/4 of Ni1–Ni2 at 2.53 Å and half of Ni2–Ni2 at 3.83 Å opposed. With the two compared states relaxed and with the full k-points, this state lies 29 meV per Ni below parallel spins.", "This order ends lower than any in the list, after a relaxation that strains the crystal by up to 1.3% and shifts atoms by up to 0.22 Å."]}}